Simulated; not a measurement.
{"formula": "LaCrO4Br", "space_group": "C2/m", "property": "orbital make-up of the electronic states", "method": {"name": "r²SCAN, with Löwdin's projections of the states", "program": "our DFT code", "known_error": "In our tests on 61 crystals, our DFT code and VASP agreed within 0.05 eV on a centre and 1 point on a share nine times in ten, but another choice of orbitals often changes a share by 10 to 60% of itself, and typically moves a centre by 0.1 eV, or by 0.3 for an early metal's d and 0.7 for a metal's p."}, "notes": ["Our DFT code projects the states on free atoms' orbitals, made orthogonal by Löwdin's method, and our own script averages over energy, so counts and shares are approximate.", "A shell's centre is the mean energy of the middle 80% of its filled states, over all its element's atoms, and its marks are the means around their 10% and 90% points. Its count includes its share of the bonds, so a formally empty shell has one too.", "What a shell has below the lowest energy that is counted, as in the 2s bands of N, O and F, is left out, so its count can be short.", "Energies are from the valence-band top, and states are counted down to −12 eV. A shell may have gaps between its marks, so its centre is a mean and needn't be a level. Weight in a distant band can pull a mark far out, and the centre too.", "The shares of the highest filled and the lowest empty state are means over any states that are degenerate with them. Those within 0.3 eV can differ, since a flatter band nearby can outweigh that state.", "The rest of the states lies in shells that aren't named, such as most elements' outer s, or in no orbital, as between the atoms. Most metals' empty p shells aren't projected on, so their neighbours' counts and shares take in part of that weight.", "The d shell of La is wide enough to take in part of the neighbours' states, so its weight in the filled states can be too high.", "The f shell of La is empty in the free atom, so its count is mixed in from other states, and its weight in the filled states depends much on the projection.", "These states are calculated without spin–orbit coupling, which would split Br 4p.", "The remaining notes are on the crystal's structure and ground state.", "The gap in r²SCAN is typically 20 to 30% too narrow, by our tests."], "structure": {"cell": {"a": 10.512, "b": 7.396, "c": 6.916, "beta": 103.83}, "sites": [["La", "4i", 0.235, 0, 0.1348], ["Cr", "4i", 0.3639, 0, 0.7394], ["Br", "4i", 0.0238, 0, 0.7537], ["O", "4i", 0.2908, 0, 0.505], ["O", "4i", 0.4792, 0, 0.2359], ["O", "8j", 0.1806, 0.3243, 0.1408]], "relaxed_in": "r²SCAN", "starting_structure": "a calculated one from the Alexandria database"}, "values": {"filled_shells": {"La 5d": {"electrons_per_atom": 1.1, "centre_eV": -3.73, "lower_mark_eV": -5.8, "upper_mark_eV": -1.2}, "La 4f": {"electrons_per_atom": 0.2, "centre_eV": -2.82, "lower_mark_eV": -5.3, "upper_mark_eV": -0.9}, "Cr 3d": {"electrons_per_atom": 3.8, "centre_eV": -5.39, "lower_mark_eV": -5.9, "upper_mark_eV": -4.6}, "Br 4p": {"electrons_per_atom": 5.4, "centre_eV": -1.28, "lower_mark_eV": -2.5, "upper_mark_eV": -0.5}, "O 2p": {"electrons_per_atom": 4.6, "centre_eV": -3.84, "lower_mark_eV": -5.7, "upper_mark_eV": -2.1}}, "shares_within_0.3_eV_of_the_valence_band_top_percent": {"Br 4p": 90, "La 5d": 5, "La 4f": 2, "O 2p": 1, "Cr 3d": 1, "the rest": 2}, "shares_within_0.3_eV_of_the_conduction_band_bottom_percent": {"Cr 3d": 53, "O 2p": 35, "La 5d": 5, "La 4f": 2, "Br 4p": 1, "the rest": 5}, "shares_of_the_highest_filled_state_percent": {"Br 4p": 91, "La 5d": 4, "La 4f": 2, "O 2p": 1, "the rest": 2}, "shares_of_the_lowest_empty_state_percent": {"Cr 3d": 48, "O 2p": 30, "La 5d": 11, "Br 4p": 7, "the rest": 4}}, "ground_state": {"method": "r²SCAN", "program": "our DFT code", "energy_above_hull_meV_per_atom": 0, "magnetic_order": "none"}, "run_times": {"this_property": ["Our DFT code, r²SCAN single point with density of states (14 atoms, 100 k-points, 900-point k-mesh for the density of states): 45 s on 16 vCPUs (Intel Xeon)."]}}